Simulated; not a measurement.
{"formula": "NH4CsF2", "space_group": "Pnma", "property": "Seebeck coefficient against doping and temperature", "of": {"carriers": "electrons"}, "method": {"name": "Boltzmann equation at a constant relaxation time, on r²SCAN's bands with spin–orbit coupling", "program": "The DFT code and BoltzTraP2 26.3.1", "known_error": "In our only tests with gaps over 1 eV in r²SCAN, on three oxides and TiCoSb, whose gaps reach 2.2 eV, it fell short of all 14 measured coefficients, typically by a third. Our checks add no k-points between the lines that a note describes, so a value can occasionally be off by several times what they show, above all where many bands cross near an edge, as in a supercell."}, "notes": ["Each mass is that of one parabolic band with as many electrons and the same conductivity or Seebeck coefficient.", "The values without an axis are for grains of all orientations side by side.", "While one sign of carrier conducts, the coefficient depends on how the relaxation time changes with energy, and not on its length. The second set of values has scattering in proportion to the density of states, which in doped crystals missed measurements by more, nearly always falling short, and sometimes had the wrong sign.", "The highest power factor is sought among the dopings of 10¹⁷ to 10²¹ per cm³ that give the coefficient the carriers' own sign, and leave the Fermi level within 0.5 eV of the gap.", "Doping only moves the Fermi level in the static crystal's bands, which is crude at 10²¹ per cm³. Phonon drag and polarons are left out, and whether the crystal can be so doped or so heated isn't calculated.", "The remaining notes are on the crystal's structure and ground state.", "The gap in r²SCAN is typically 20 to 30% too narrow, by our tests."], "caution": "Some of these results are doubtful; see the notes after them.", "values": {"net_doping_per_cm3": [1e+18, 1e+19, 1e+20, 1e+21], "seebeck_coefficient_microvolt_per_K": {"300 K": [-408, -217, -71, null], "600 K": [-499, -303, -128, null], "900 K": [-553, -356, -171, null]}, "seebeck_coefficient_with_scattering_by_density_of_states_microvolt_per_K": {"300 K": [-364, -176, -46, null], "600 K": [-452, -257, -91, null], "900 K": [-503, -307, -128, null]}, "seebeck_coefficient_by_axis_microvolt_per_K": {"a": {"300 K": [-409, -218, -71, null], "600 K": [-499, -304, -129, null], "900 K": [-553, -356, -172, null]}, "b": {"300 K": [-408, -217, -70, null], "600 K": [-498, -302, -127, null], "900 K": [-551, -354, -170, null]}, "c": {"300 K": [-408, -217, -71, null], "600 K": [-499, -304, -129, null], "900 K": [-553, -356, -172, null]}}, "conductivity_over_relaxation_time_1e18_per_ohm_m_s": {"300 K": [0.054, 0.54, 5.2, null], "600 K": [0.052, 0.52, 5.1, null], "900 K": [0.051, 0.51, 5.0, null]}, "conductivity_over_relaxation_time_by_axis_1e18_per_ohm_m_s": {"a": {"300 K": [0.059, 0.58, 5.7, null], "600 K": [0.057, 0.57, 5.6, null], "900 K": [0.056, 0.56, 5.5, null]}, "b": {"300 K": [0.049, 0.49, 4.7, null], "600 K": [0.047, 0.47, 4.6, null], "900 K": [0.046, 0.46, 4.5, null]}, "c": {"300 K": [0.054, 0.54, 5.2, null], "600 K": [0.053, 0.53, 5.1, null], "900 K": [0.052, 0.52, 5.1, null]}}, "fermi_level_above_the_conduction_band_bottom_eV": {"300 K": [-0.06, 0.01, 0.14, null], "600 K": [-0.17, -0.04, 0.13, null], "900 K": [-0.3, -0.12, 0.1, null]}, "conductivity_mass_in_electron_masses": {"300 K": [0.52, 0.53, 0.54, null], "600 K": [0.54, 0.54, 0.55, null], "900 K": [0.55, 0.55, 0.56, null]}, "seebeck_mass_in_electron_masses": {"300 K": [0.52, 0.52, 0.52, null], "600 K": [0.52, 0.52, 0.53, null], "900 K": [0.53, 0.53, 0.53, null]}, "highest_power_factor_over_relaxation_time_1e10_W_per_m_K2_s": {"300 K": 3.0, "600 K": 8.4, "900 K": 15}, "doping_at_that_power_factor_per_cm3": {"300 K": 3e+19, "600 K": 1e+20, "900 K": 2e+20}, "seebeck_coefficient_at_that_power_factor_microvolt_per_K": {"300 K": -131, "600 K": -131, "900 K": -134}, "gap_of_these_bands_eV": 6.45}, "structure": {"cell": {"a": 7.189, "b": 4.139, "c": 13.622}, "sites": [["Cs", "4c", 0.1084, 0.25, 0.1444], ["N", "4c", 0.3574, 0.25, 0.8934], ["H", "4c", 0.2658, 0.25, 0.8331], ["H", "4c", 0.4895, 0.25, 0.8639], ["H", "8d", 0.1698, 0.545, 0.4361], ["F", "4c", 0.1365, 0.25, 0.7398], ["F", "4c", 0.2593, 0.25, 0.4984]], "relaxed_in": "r²SCAN", "starting_structure": "a calculated one from the Materials Project"}, "ground_state": {"method": "r²SCAN", "program": "dft", "energy_above_hull_meV_per_atom": 0, "magnetic_order": "none"}, "notes_on_the_results": {"notes": ["The bands have a gap of 6.45 eV, against a gap of 6.46 eV without spin–orbit coupling.", "The sums count the calculated bands' states within 1.2 eV of the band edges, with BoltzTraP2's limit on the Fermi function's argument (fd._FD_XMAX) set to 60. For the second set, our script finds the mean squared velocity at each energy in bins of 0.005 meV, on up to eight randomly shifted k-meshes.", "BoltzTraP2 interpolated the bands from 378 k-points that symmetry leaves distinct, and misses further points near the edges by about 2 meV. The crystal's lattice planes lie up to 13.6 Å apart, so each k-point near a band edge was put on a line of 16 across the zone, at right angles to those planes. As a check, the sums were repeated with lines of half as many, and with a Fourier series that is smoother from one line to the next, each time with other random shifts. That changes the given tables of Seebeck coefficients and conductivities by 2% or less, with a coefficient's size taken as at least 86 μV/K and at most 500.", "A null Seebeck coefficient at one doping is where the Fermi level would lie over 0.5 eV beyond the gap, which wasn't calculated."]}, "run_times": {"this_property": ["r²SCAN+SOC single point with band energies, 3 runs (32 atoms, 24 k-points): from 26 s (bands at 30 k-points) to 51 s (bands at 67 k-points) on 16 vCPUs (Intel Xeon), summing to 1.9 min.", "r²SCAN+SOC single point with band energies, 2 runs (32 atoms, 24 k-points): 53 s (bands at 142 k-points) and 2.3 min (bands at 143 k-points) on 16 vCPUs (Intel Xeon).", "BoltzTraP2, band interpolation and Boltzmann transport, 3 runs (32 atoms, 27 bands): from 28 s (204 irreducible k-points) to 41 s (378 irreducible k-points) on 4 vCPUs (AMD EPYC), summing to 1.7 min.", "Together these used 88 vCPU-minutes."]}}